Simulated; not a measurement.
{"series": "The intrinsic stacking fault on (1 1 1) in zinc-blende Ga(1−x)Al(x)As", "what_changes": "the composition", "about": "These values are gathered from the members' own records, and the series may have further members that aren't given here. A pair of members is compared in the methods that have both. The methods disagree on it if two put it in opposite orders, each by more than any stated margin, and it's otherwise too close to tell if one is within that margin. Signs are counted likewise. A percentage is null where the mean size is within the margin. Agreement between methods doesn't show that they're right.", "quantities": [{"quantity": "the fault's energy, in mJ/m²", "methods_and_checks": ["r²SCAN relaxed a member in the DFT code, with plane waves and PAW, and any other functional is a single point on that structure, scaled to its own volume but for HSE06 and TASK. The changes from the pure host missed their check against six measured alloys, of Cu, Ag, Ni and Ge. All fell, as measured, but five fell too far, and the median error was 91% (19 mJ/m²). In Cu that can take the energy below zero, where the measured ones stay positive. The one semiconductor was GeSi, whose measured change is within its own error. Real alloys needn't be random."], "members": [{"member": "x = 0", "r2SCAN": 51.5, "HSE06": 43.8, "PBEsol": 46.8}, {"member": "x = 0.25", "note": "Its 3 quasirandom cells span 0.0 mJ/m².", "r2SCAN": 44.1, "HSE06": 37.8, "PBEsol": 37.9}, {"member": "x = 0.5", "note": "Its 3 quasirandom cells span 0.1 mJ/m².", "r2SCAN": 37.4, "HSE06": 32.2, "PBEsol": 30.0}, {"member": "x = 0.75", "note": "Its 3 quasirandom cells span 0.1 mJ/m².", "r2SCAN": 31.5, "HSE06": 27.2, "PBEsol": 23.0}, {"member": "x = 1", "r2SCAN": 26.0, "HSE06": 22.5, "PBEsol": 16.6}], "agreement": {"margin": 3.0, "all methods": {"on_each_member's_sign": {"agree": 5, "disagree": 0}, "on_each_pair's_order": {"agree": 10, "disagree": 0}}, "HSE06 against r2SCAN": {"on_each_member's_sign": {"agree": 5, "disagree": 0}, "on_each_pair's_order": {"agree": 10, "disagree": 0}, "mean_difference": -5.4, "mean_absolute_difference_as_percent_of_the_mean_size": 14.2, "mean_absolute_difference_in_changes_between_members_as_percent_of_their_mean_size": 16.4}, "PBEsol against r2SCAN": {"on_each_member's_sign": {"agree": 5, "disagree": 0}, "on_each_pair's_order": {"agree": 10, "disagree": 0}, "mean_difference": -7.24, "mean_absolute_difference_as_percent_of_the_mean_size": 19.0, "mean_absolute_difference_in_changes_between_members_as_percent_of_their_mean_size": 18.4}}}]}